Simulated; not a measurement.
{"formula": "In4Se3", "space_group": "Pnnm", "property": "relaxed structure and ground state", "method": {"name": "PBE+D3", "program": "dft", "in_general": "The crystal is relaxed with density functional theory in a plane-wave PAW code, using PBE+D3, with spin. That is PBE, a GGA functional, with the D3(BJ) correction for dispersion forces. DFT starts from a learned potential's guess (PET-MAD or PET-OMat) where that lies near the starting structure, and from the starting structure too where the guess goes far. A few collinear magnetic orders are tried wherever a moment survives, and the relaxation keeps the starting symmetry unless such an order lowers it. All this is at 0 K, for perfectly ordered crystals, without zero-point energy, spin–orbit coupling or a Hubbard U."}, "structure": {"cell": {"a": 12.328, "b": 15.145, "c": 4.129}, "sites": [["In", "4g", 0.0227, 0.1837, 0], ["In", "4g", 0.1021, 0.4236, 0], ["In", "4g", 0.1437, 0.028, 0], ["In", "4g", 0.1619, 0.7079, 0], ["Se", "4g", 0.3442, 0.4173, 0], ["Se", "4g", 0.3513, 0.0913, 0], ["Se", "4g", 0.3635, 0.7694, 0]], "relaxed_in": "PBE+D3", "starting_structure": "a calculated one from the Materials Project", "before_relaxation": {"space_group": "Pnnm", "cell": {"a": 12.485, "b": 15.579, "c": 4.115}, "sites": [["In", "4g", 0.0263, 0.188, 0], ["In", "4g", 0.1069, 0.4247, 0], ["In", "4g", 0.1439, 0.0361, 0], ["In", "4g", 0.1603, 0.7108, 0], ["Se", "4g", 0.343, 0.4293, 0], ["Se", "4g", 0.3472, 0.0988, 0], ["Se", "4g", 0.3599, 0.7705, 0]]}}, "values": {"volume_Å3_per_atom": 27.53, "density_g_per_cm3": 6.0, "formation_energy_eV_per_atom": -0.416, "band_gap_eV": 0.07, "least_direct_gap_eV": 0.07, "magnetic_order": "none"}, "notes_on_the_results": {"notes": ["Relaxed In₄Se₃: space group Pnnm, 28 atoms in the primitive cell, 27.53 Å³ per atom, 6.00 g/cm³", "Neighbours: In1 has 2 In at 2.79 and 2.81 Å and 4 Se (2 at 2.81 and 2 at 3.38 Å) [InSe₄, all to one side, with angles of 75, 94, 95 and 169°]. In2 has 5 Se (1 at 2.99, 2 at 3.15 and 2 at 3.32 Å) and 1 In at 3.42 Å [2 more Se at 3.72 Å]. In3 and In4 have 3 Se at 2.65 to 2.73 Å and 1 In at 2.79 to 2.81 Å [InSe₃, with angles of 99, 100, 102 and 106°]. Se1 has 5 In (2 at 2.66, 1 at 2.99 and 2 at 3.38 Å, the nearest two 102° apart). Se2 has 5 In (2 at 2.72, 1 at 2.73 and 2 at 3.32 Å). Se3 has 5 In (1 at 2.65, 2 at 2.81 and 2 at 3.15 Å).", "Formation energy: −0.416 eV per atom, from fcc In (space group Fm-3m, not its usual form) and trigonal Se (space group P3_121).", "Magnetism: no moments survive from a start with parallel spins.", "Band gap (PBE+D3): 0.07 eV, direct, at a point near k = (0.01, 0.08, 0). Here k is in the reciprocal axes of the conventional cell."]}, "run_times": {"this_calculation": ["PBE+D3 single point, 3 runs (28 atoms): from 11 s (20 k-points, light settings) to 49 s (12 k-points, spin-polarised) on 4 vCPUs (AMD EPYC), summing to 80 s.", "PBE+D3 relaxation, 2 runs (28 atoms): 25 s (60 k-points, 4 steps) and 33 s (24 k-points, 8 steps) on 16 vCPUs (AMD EPYC).", "PBE+D3 single point with band energies, 5 runs (28 atoms, 32 k-points): from 19 s (bands at 24 k-points) to 48 s (bands at 70 k-points) on 16 vCPUs (AMD EPYC), summing to 2.2 min.", "PBE+D3 single point with band energies (28 atoms, 32 k-points, bands at 7 k-points): 25 s on 4 vCPUs (AMD EPYC).", "s-dftd3, D3 dispersion energies at several volumes (28 atoms): 1 s on 4 vCPUs (AMD EPYC).", "Together these used 58 vCPU-minutes."]}}